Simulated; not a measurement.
{"formula": "La6Au2CN", "space_group": "P2_1/c", "property": "plasma frequency and Fermi velocity", "method": {"name": "r²SCAN", "program": "The DFT code and BoltzTraP2 26.3.1", "known_error": "In our tests on 28 metals, its plasma frequencies missed the measured ones by 13% in the median and were mostly too high, most of all in the magnets Fe and FeSn, at 1.7 and 2.6 times the measured."}, "notes": ["BoltzTraP2 interpolated the bands from 6110 irreducible k-points. The sums over the Fermi surface are at 300 K, without spin–orbit coupling. The plasma frequency is Drude's, unscreened. All electrons are taken to have one mean free path λ, which isn't calculated. Correlations that make electrons heavier are left out."], "values": {"plasma_frequency_eV": 2.58, "rms_fermi_velocity_1e5_m_per_s": 2.95, "resistivity_times_mean_free_path_1e-16_ohm_m2": 23.3, "lowest_plasma_frequency_eV": 2.28, "highest_plasma_frequency_eV": 2.92, "resistivity_times_mean_free_path_along_best_axis_1e-16_ohm_m2": 19.3, "resistivity_times_mean_free_path_along_worst_axis_1e-16_ohm_m2": 27.1}, "structure": {"cell": {"a": 7.045, "b": 7.327, "c": 12.344, "beta": 124.51}, "sites": [["La", "4e", 0.153, 0.0271, 0.2498], ["La", "4e", 0.253, 0.709, 0.0489], ["La", "4e", 0.3464, 0.2119, 0.0492], ["Au", "4e", 0.2783, 0.0584, 0.752], ["C", "2a", 0, 0, 0], ["N", "2d", 0.5, 0, 0.5]], "relaxed_in": "r²SCAN", "starting_structure": "a calculated one from the Alexandria database"}, "ground_state": {"method": "r²SCAN", "program": "dft", "energy_above_hull_meV_per_atom": 15, "magnetic_order": "none"}, "notes_on_the_results": {"notes": ["The plasma frequency is 2.92 eV along b, 2.50 along a and 2.28 normal to the ab plane, with a root mean square of 2.58. On their own k-mesh, these sums have 0.77 states per eV and atom at the Fermi level.", "The resistivity times λ is 19.3 × 10⁻¹⁶ Ω m² along b, 25.0 along a and 27.1 normal to the ab plane, with a harmonic mean of 23.3."]}, "run_times": {"this_property": ["r²SCAN single point with band energies, 20 runs (20 atoms, 96 k-points): from 30 s (bands at 48 k-points) to 2.5 min (bands at 764 k-points) on 16 vCPUs (AMD EPYC), summing to 33 min.", "BoltzTraP2, band interpolation and Boltzmann transport, 5 runs (20 atoms): from 3 s (12 bands, 48 irreducible k-points) to 27 s (12 bands, 2,232 irreducible k-points) on 4 vCPUs (AMD EPYC), summing to 44 s.", "BoltzTraP2, band interpolation and Boltzmann transport (20 atoms, 12 bands, 6,110 irreducible k-points): 91 s on 32 vCPUs (AMD EPYC).", "Together these used 9.6 vCPU-hours."]}}